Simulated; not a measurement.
{"formula": "CaCu3Ga2Ta2O12", "space_group": "Pn-3", "property": "lattice thermal conductivity", "of": {"temperature_K": 300}, "method": {"name": "the phonons' Boltzmann equation with three-phonon, four-phonon and isotope scattering but none by spins, and wave-like tunnelling between branches, on forces from r²SCAN", "program": "The DFT code, phono3py 4.13 and FourPhonon 1.3, with our own scripts for the force constants", "known_error": "In our test of r²SCAN near 300 K on 44 crystals that are bonded in three dimensions, it lay typically 13% above single crystals' measured values and 50% above polycrystals', and one in ten was off by a factor of 2. None of those was a metal or a magnet, or held hydrogen."}, "notes": ["The crystal is taken as perfectly ordered, and any mixing of its elements on one kind of site, as in a solid solution, would usually lower the conductivity, and greatly if their masses differ widely.", "The conductivity is a mean over directions, for the perfect lattice as it is at 0 K, whether or not that survives to this temperature.", "The force constants were fitted to the forces in 36 randomly displaced supercells, with Born charges found by perturbation theory with PBEsol+U, on the crystal as relaxed in that, with a U of 7 eV on Cu.", "The forces are those of the antiferromagnetic state that was calculated, at 0 K. Heat that the spins carry is left out, and so is their scattering of phonons. That scattering would lower the lattice's part, above all where the spins are disordered. In our test at 300 K, MnF₂, MnO and MnTe, and NiO and Fe₂O₃ with a U, came out at 0.7 to 1.4 times their measured conductivities, but Cr₂O₃ at 3.4 times.", "The strongest bonds set the cubic forces' share, which says little of a loosely held atom.", "The carriers' medians are weighted by the heat that each mode carries, and that of the free path needn't be the product of the other two. These medians follow whichever modes still carry the heat, so more scattering can raise them.", "Branches are counted from the lowest at each wavevector.", "The phonons' mesh has 125 wavevectors, and a listed mode's share of the heat is that of all its equivalent wavevectors together. The modes nearest Γ also stand for the longer waves that the mesh misses, so their shares, and those of the lowest frequencies, depend on the mesh.", "Tunnelling between branches is in the conductivity, and is left out of the shares of the heat and of the medians.", "The heat capacity and the diffusivity too are the vibrations' alone.", "Wavevectors q are in the reciprocal axes of the conventional cell.", "The values leave out spin–orbit coupling.", "The remaining notes are on the crystal's structure and ground state.", "r²SCAN can choose the wrong magnetic order, or give one to a crystal that really has none."], "caution": "The crystal's structure or ground state is in some doubt; see the notes after the results.", "structure": {"origin_choice": 2, "cell": {"a": 7.458}, "sites": [["Ca", "2a", 0.25, 0.25, 0.25], ["Cu", "6d", 0.25, 0.75, 0.75], ["Ga", "4b", 0, 0, 0], ["Ta", "4c", 0.5, 0.5, 0.5], ["O", "24h", 0.0539, 0.5731, 0.7496]], "relaxed_in": "r²SCAN", "starting_structure": "a calculated one from the Open Quantum Materials Database"}, "values": {"conductivity_W_per_m_K": 7.4, "isotopically_pure_conductivity_W_per_m_K": 7.4, "conductivity_in_100_nm_grains_W_per_m_K": 4.5, "frequency_below_which_heat_is_carried_in_100_nm_grains_cm-1": {"50%": 78, "90%": 241}, "percent_of_heat_by_the_lowest_three_branches_in_100_nm_grains": 65, "lattice_thermal_diffusivity_mm2_per_s": 2.4, "isochoric_heat_capacity_MJ_per_m3_K": 3.08, "heat_carriers": {"median_free_path_nm": 59, "median_speed_km_per_s": 3.4, "median_lifetime_ps": 15, "percent_of_heat_capacity_that_carries_half_the_heat": 0.46}, "frequency_below_which_heat_is_carried_cm-1": {"50%": 63, "90%": 155}, "percent_of_heat_by_frequency_cm-1": {"0 to 50": 36, "50 to 100": 45, "100 to 150": 8, "150 to 200": 3, "200 to 250": 2, "250 to 300": 1, "over 300": 4}, "percent_of_heat_by_branch": {"1": 31, "2": 27, "3": 21, "4": 2, "5": 1, "6": 1, "7 to 120": 17}, "modes_that_carry_the_most_heat": [{"branch": 3, "at": "q = (1/5, 0, 0)", "equivalent_wavevectors": 6, "frequency_cm-1": 63, "speed_km_per_s": 6.8, "lifetime_ps": 18, "percent_of_heat": 11.2}, {"branch": 1, "at": "q = (1/5, 0, 0)", "equivalent_wavevectors": 6, "frequency_cm-1": 33, "speed_km_per_s": 3.5, "lifetime_ps": 64, "percent_of_heat": 10.5}, {"branch": 2, "at": "q = (1/5, 0, 0)", "equivalent_wavevectors": 6, "frequency_cm-1": 33, "speed_km_per_s": 3.5, "lifetime_ps": 62, "percent_of_heat": 10.3}, {"branch": 1, "at": "q = (1/5, 1/5, 0)", "equivalent_wavevectors": 12, "frequency_cm-1": 46, "speed_km_per_s": 3.4, "lifetime_ps": 34, "percent_of_heat": 9.0}, {"branch": 3, "at": "q = (1/5, 1/5, 0)", "equivalent_wavevectors": 12, "frequency_cm-1": 85, "speed_km_per_s": 5.8, "lifetime_ps": 11, "percent_of_heat": 8.3}, {"branch": 2, "at": "q = (1/5, 1/5, 0)", "equivalent_wavevectors": 12, "frequency_cm-1": 49, "speed_km_per_s": 3.6, "lifetime_ps": 20, "percent_of_heat": 6.1}, {"branch": 2, "at": "q = (2/5, 1/5, 1/5)", "equivalent_wavevectors": 24, "frequency_cm-1": 78, "speed_km_per_s": 2.9, "lifetime_ps": 8.8, "percent_of_heat": 2.4}, {"branch": 1, "at": "q = (1/5, 1/5, 1/5)", "equivalent_wavevectors": 8, "frequency_cm-1": 58, "speed_km_per_s": 3.4, "lifetime_ps": 15, "percent_of_heat": 2.4}], "heat_capacity_weighted_anharmonic_linewidth_percent_of_frequency": 1.6, "cubic_forces_at_classical_thermal_displacements_percent_of_harmonic": 15, "four_phonon_percent_of_heat_carrying_phonons_scattering": 4, "tunnelling_percent_of_conductivity": 10}, "ground_state": {"method": "r²SCAN", "program": "dft", "energy_above_hull_meV_per_atom": 47, "magnetic_order": "antiferromagnetic"}, "notes_on_the_results": {"notes": ["The conductivity would be 4% higher without four-phonon scattering, and unchanged in the relaxation-time approximation.", "Our own correction for the longest sound waves, which phono3py's mesh samples poorly, gives 21% of the conductivity.", "The grains' walls are taken to scatter every phonon. The conductivity in grains includes 0.72 W/(m K) of tunnelling, which was calculated again with the walls' scattering added to the modes' widths.", "Tunnelling isn't calculated again for the mean values without four-phonon scattering and with one isotope of each element, but is held at 0.72 W/(m K).", "By the fitted force constants, the lowest optical mode at Γ is 90 cm⁻¹, with 65% of its kinetic energy on Ta, 15% on Ca and 11% on O; and the lowest mode of the waves that double the cell, at X, is 73 cm⁻¹, moving the atoms mostly across the wavevector, with 53% of its kinetic energy on Ta, 16% on Cu, 15% on O and 14% on Ga. A mode can be low because its atoms are heavy, so these shares needn't show which atom is held most loosely.", "A separate calculation of its harmonic spectrum, by frozen waves, found no imaginary mode at its own wavevectors.", "The remaining notes are on the crystal's structure and ground state.", "Without a U, the gap in r²SCAN of a compound with moments on an open d shell can be several times too narrow."]}, "run_times": {"this_property": ["Drawing of randomly displaced supercells: 3 s on 4 vCPUs (AMD EPYC).", "r²SCAN single point, 40 runs (spin-polarised): from 41 s (120 atoms, 6 k-points) to 7.3 min (200 atoms, 12 k-points) on 16 vCPUs (Intel Xeon), summing to 79 min.", "PBEsol+U single point, 2 runs (40 atoms, 3×3×3 k-mesh, spin-polarised): 33 to 34 s each on 4 vCPUs (Intel Xeon).", "PBEsol+U single point (40 atoms, 5×5×5 k-mesh, spin-polarised): 26 s on 16 vCPUs (Intel Xeon).", "PBEsol+U search for the lowest filling of the orbitals (40 atoms, 2×2×2 k-mesh, spin-polarised, light settings): 48 s on 4 vCPUs (Intel Xeon).", "PBEsol+U relaxation (40 atoms, 3×3×3 k-mesh, spin-polarised, 4 steps): 18 s on 16 vCPUs (Intel Xeon).", "PBEsol+U single point with band energies, 2 runs (40 atoms, 5×5×5 k-mesh, spin-polarised): 26 s (bands at 4 k-points) and 31 s (bands at 16 k-points) on 16 vCPUs (Intel Xeon).", "PBEsol+U DFPT permittivity and Born charges with their ground state (40 atoms, 54 k-points, further k-points of its own for the field's response, spin-polarised): 2.1 min on 16 vCPUs (Intel Xeon).", "phono3py and FourPhonon, phonon Boltzmann transport with three-phonon scattering and randomly sampled four-phonon processes, after a fit of force constants to given forces (40 atoms, 125 three-phonon q-points): 2.5 min on 16 vCPUs (AMD EPYC).", "Together these used 23 vCPU-hours."]}}